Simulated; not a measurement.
{"formula": "CaMgRh", "space_group": "Pnma", "property": "orbital make-up of the electronic states", "method": {"name": "r²SCAN, with Löwdin's projections of the states", "program": "our DFT code", "known_error": "In our tests on 61 crystals, our DFT code and VASP agreed within 0.05 eV on a centre and 1 point on a share nine times in ten, but another choice of orbitals often changes a share by 10 to 60% of itself, and typically moves a centre by 0.1 eV, or by 0.3 for an early metal's d and 0.7 for a metal's p."}, "notes": ["Our DFT code projects the states on free atoms' orbitals, made orthogonal by Löwdin's method, and our own script averages over energy, so counts and shares are approximate.", "A shell's centre is the mean energy of the middle 80% of its filled states, over all its element's atoms, and its marks are the means around their 10% and 90% points. Its count includes its share of the bonds, so a formally empty shell has one too.", "Energies are from the Fermi level, and states are counted down to −12 eV. A shell may have gaps between its marks, so its centre is a mean and needn't be a level. Weight in a distant band can pull a mark far out, and the centre too.", "Densities of states are of both spins, and are converged to about 5%, except beside narrow peaks and in dips. Those at the Fermi level are averaged over about 0.1 eV, so beside a steep edge they take in its tail.", "The empty d shell of Ca is projected on for the shares, and not for the counts.", "The d shell of Ca is wide enough to take in part of the neighbours' states, so its weight at the Fermi level can be too high."], "caution": "Some of these results are doubtful; see the notes after them.", "values": {"filled_shells": {"Rh 4d": {"electrons_per_atom": 9.1, "centre_eV": -1.61, "lower_mark_eV": -2.4, "upper_mark_eV": -1.0}}, "states_at_the_fermi_level_per_eV_per_atom": 0.37, "mean_states_per_eV_per_atom_in_ranges_from_the_fermi_level": {"−1.5 to 0 eV": 1.14, "−0.3 to 0 eV": 0.46, "0 to 0.3 eV": 0.36, "0 to 1.5 eV": 0.41}, "shares_at_the_fermi_level_percent": {"Rh 4d": 26, "Ca 3d": 25, "the rest": 50}, "states_at_the_fermi_level_per_eV_per_atom_of_its_element": {"Ca 3d": 0.28, "Rh 4d": 0.29}}, "structure": {"cell": {"a": 7.205, "b": 4.173, "c": 8.376}, "sites": [["Ca", "4c", 0.0268, 0.25, 0.1737], ["Mg", "4c", 0.1392, 0.25, 0.5574], ["Rh", "4c", 0.2733, 0.25, 0.8683]], "relaxed_in": "r²SCAN", "starting_structure": "a calculated one from the Alexandria database"}, "ground_state": {"method": "r²SCAN", "program": "our DFT code", "energy_above_hull_meV_per_atom": 8, "magnetic_order": "none"}, "notes_on_the_results": {"notes": ["Within 1.5 eV of the Fermi level the density of states, per eV and atom and averaged over about 0.1 eV, is highest (3.17) at −1.30 eV. It stays above half of that from −2.03 to −1.07 eV, which reaches beyond those 1.5 eV. Within 1.5 eV of the Fermi level it is lowest (0.28) at −0.70 eV.", "The rest of the states lies in shells that aren't named, such as most elements' outer s, or in no orbital, as between the atoms. At the Fermi level it is so large that the named shells are a poor description. Most metals' empty p shells aren't projected on, so their neighbours' counts and shares take in part of that weight."]}, "run_times": {"this_property": ["Our DFT code, r²SCAN single point with density of states, 2 runs (12 atoms, 225 k-points, 1,152-point k-mesh for the density of states): 27 to 31 s each on 16 vCPUs (AMD EPYC).", "Of these, the runs added for the analysis of the shells (methods run: r²SCAN) used 8.3 vCPU-minutes.", "Of these, the runs added for the analysis of the Fermi level (methods run: r²SCAN) used 7.2 vCPU-minutes.", "A calculation may also rest on runs that weren't added for it."]}}